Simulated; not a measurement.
{"material": "amorphous Ni₆₃Si₂₈Cu₉", "family": "amorphous metals", "design": {"base": "Ni", "second": "Si", "second_percent": 28, "third": "Cu", "third_percent": 9, "fourth": null, "fourth_percent": 0}, "nominal_atomic_percent": {"Cu": 9.0, "Ni": 63.0, "Si": 28.0}, "method": "One cell of this glass, which learned potentials quenched from the melt and DFT then relaxed. One cell's values scatter about the glass's. So fast a quench leaves more disorder than a real glass has, and the composition may really crystallise or unmix. VASP then calculated the cells in r²SCAN at one k-point, without spin. A cell counts as relaxed if no force is over 0.15 eV/Å. For the moduli, our DFT code relaxed the atoms of this cell further, to a tolerance of 0.01 eV/Å, in r²SCAN at one k-point, at VASP's volume and with spin treated as in VASP. No atom moved by more than 0.11 Å. Our DFT code then relaxed the atoms again under each of six strains, at ±1%. A cell gives no moduli if an atom then moves by over 0.15 Å. One k-point is coarse for a metal, so a finer mesh could move the moduli either way. The moduli are Voigt's averages, an upper bound. Neighbours are counted within the mean of their solid-angle shells, and their means are over the atoms. The mean bond length averages each kind of bond's median. The formation energy is from the elements' crystals and molecules, whose runs had their own cutoff and k-meshes, with no correction.", "check_against_measurements": {"summary": "Against measurements on amorphous metals, this method's mean error, and its root-mean-square error in a change, were: density 3% high and 9% (31 cases); Young's modulus 9% low and 17% (58 cases, and 2 with no value). Over amorphous materials of all sorts, they were 1% high and 2% for 50 bond lengths, and 1% high and 13% for 53 coordination numbers. No formation energy or thermal conductivity was compared. Magnetisations were compared almost only for alloys rich in Fe, Co and Ni. The spins start parallel, so a dilute alloy can keep a moment here and really be no ferromagnet, as Co₄₅Y₅₅ did, with 0.12 T. Moduli for which DFT relaxed the atoms under strain, as here, weren't compared with measurements. In those that were, a learned potential proposed how the atoms shift, which relaxes them less fully, and so gives stiffer values. So this record's method is probably further below measured moduli, on average, than that comparison shows.", "properties": {"density": {"bar": "missed, with an error in a change of 9%, against a bar of 5.5% and 80% for predicting no change", "least_change_taken_as_resolved": "10%"}, "Young's modulus": {"bar": "unchecked", "least_change_taken_as_resolved": "22%"}}}, "atoms_in_the_cell": {"Cu": 10, "Ni": 64, "Si": 28}, "density_g_per_cm3": 7.701, "youngs_modulus_gpa": 114.625, "mean_coordination": 12.078, "mean_bond_length_angstrom": 2.472, "formation_energy_ev_per_atom": -0.321, "bulk_modulus_gpa": 200.596, "shear_modulus_gpa": 40.799, "failures": [], "structure_from_the_learned_potential": {"cubic_cell_side_angstrom": 10.361, "positions_angstrom": {"Cu": [[8.164, 1.162, 0.053], [8.069, 5.218, 1.625], [3.207, 4.696, 1.68], [7.364, 9.76, 6.8], [8.684, 9.635, 9.002], [1.321, 9.697, 5.718], [5.973, 2.364, 9.62], [1.986, 1.82, 9.164], [7.001, 9.681, 2.839], [6.05, 0.862, 1.26]], "Ni": [[5.424, 1.96, 7.078], [4.148, 0.957, 8.905], [5.787, 4.575, 0.056], [0.821, 7.577, 4.722], [5.838, 6.19, 4.537], [4.203, 0.5, 2.952], [2.393, 9.965, 0.019], [0.189, 8.379, 7.423], [3.154, 3.287, 6.36], [5.668, 7.727, 6.305], [7.516, 5.753, 9.333], [4.829, 8.964, 1.652], [2.334, 7.785, 9.137], [2.092, 6.984, 6.685], [4.813, 2.847, 2.12], [6.932, 9.208, 0.422], [1.862, 6.532, 2.799], [9.76, 5.258, 10.14], [5.69, 0.063, 5.073], [4.558, 2.244, 4.626], [6.819, 3.942, 3.693], [4.568, 8.838, 9.645], [1.623, 6.064, 0.347], [5.028, 9.759, 7.359], [4.044, 6.309, 0.047], [2.063, 2.391, 1.281], [2.085, 5.067, 4.807], [2.266, 1.104, 4.419], [1.372, 1.566, 6.807], [6.891, 3.948, 7.661], [9.208, 5.012, 7.765], [2.754, 8.799, 3.33], [0.423, 3.363, 5.047], [0.829, 4.352, 2.123], [3.649, 3.372, 10.071], [6.704, 8.079, 8.542], [4.246, 4.582, 3.948], [2.904, 5.304, 8.5], [4.166, 5.576, 6.322], [9.152, 7.906, 3.101], [9.557, 0.411, 6.956], [8.388, 4.479, 5.517], [8.199, 0.277, 4.69], [5.343, 5.989, 8.384], [0.844, 8.579, 1.713], [2.576, 9.767, 7.798], [6.687, 7.271, 2.414], [7.721, 1.625, 8.031], [0.472, 2.032, 2.953], [4.258, 6.81, 2.567], [7.334, 2.281, 5.638], [9.68, 2.962, 0.911], [9.989, 2.173, 8.932], [8.46, 7.39, 0.566], [7.209, 3.011, 1.461], [7.338, 8.254, 4.774], [0.192, 0.593, 0.67], [10.06, 5.524, 3.872], [3.592, 8.949, 5.608], [0.129, 8.198, 9.877], [9.024, 6.867, 5.995], [1.063, 3.867, 7.628], [0.01, 9.986, 3.429], [8.567, 1.213, 2.461]], "Si": [[0.791, 6.201, 8.515], [6.337, 0.072, 9.004], [9.462, 8.969, 5.387], [3.878, 1.228, 0.709], [5.686, 3.955, 5.691], [4.582, 3.811, 8.117], [2.519, 3.175, 3.521], [6.484, 1.629, 3.495], [8.111, 3.562, 9.698], [9.07, 3.485, 3.221], [6.104, 7.075, 0.217], [7.095, 6.103, 6.89], [5.153, 8.526, 3.917], [7.954, 6.156, 3.979], [3.989, 7.701, 7.718], [5.626, 5.096, 2.168], [10.211, 6.453, 1.712], [10.249, 1.21, 4.978], [3.316, 6.886, 4.65], [8.868, 7.294, 8.492], [3.576, 0.894, 6.307], [9.009, 9.484, 1.393], [1.927, 0.262, 2.249], [2.886, 7.938, 1.045], [9.388, 2.794, 6.832], [0.613, 10.296, 8.765], [0.376, 5.457, 6.098], [1.293, 3.881, 10.032]]}}, "structure_relaxed_by_dft": {"cubic_cell_side_angstrom": 10.374, "positions_angstrom": {"Cu": [[8.127, 1.085, 0.11], [8.0, 5.282, 1.621], [3.164, 4.678, 1.836], [7.395, 9.822, 6.822], [8.786, 9.665, 9.031], [1.35, 9.729, 5.714], [6.052, 2.367, 9.614], [2.586, 2.162, 8.523], [6.801, 9.835, 2.863], [5.938, 0.918, 1.187]], "Ni": [[5.336, 1.932, 7.272], [4.287, 0.7, 9.389], [5.929, 4.546, 0.148], [0.744, 7.566, 4.78], [5.774, 6.344, 4.491], [4.263, 0.489, 3.1], [2.411, 9.889, 0.045], [0.229, 8.425, 7.424], [3.332, 3.42, 6.5], [5.825, 7.8, 6.372], [7.586, 5.723, 9.336], [4.688, 9.104, 1.599], [2.399, 7.738, 9.127], [2.085, 6.958, 6.722], [4.894, 2.916, 2.278], [6.883, 9.203, 0.46], [1.8, 6.446, 2.873], [9.83, 5.099, 10.128], [5.664, 0.104, 5.172], [4.515, 2.287, 4.685], [6.792, 4.003, 3.731], [4.633, 8.596, 9.639], [1.634, 6.056, 0.341], [4.996, 9.812, 7.433], [4.075, 6.154, 0.178], [1.657, 1.987, 0.5], [2.097, 5.007, 5.095], [2.251, 1.078, 4.324], [1.333, 1.723, 6.58], [6.956, 3.9, 7.684], [9.243, 5.078, 7.743], [2.661, 8.816, 3.381], [0.301, 3.406, 4.865], [0.845, 4.197, 1.892], [3.739, 3.385, 10.307], [6.847, 8.097, 8.593], [4.207, 4.633, 4.05], [2.964, 5.259, 8.515], [4.263, 5.723, 6.352], [9.233, 7.775, 3.145], [9.656, 0.444, 6.955], [8.336, 4.525, 5.54], [8.188, 0.34, 4.714], [5.351, 6.097, 8.5], [0.807, 8.445, 1.719], [2.588, 9.837, 7.828], [6.647, 7.394, 2.402], [7.889, 1.656, 8.103], [0.543, 1.971, 2.791], [4.207, 6.89, 2.601], [7.24, 2.281, 5.743], [9.652, 2.787, 0.833], [10.3, 2.297, 8.867], [8.532, 7.415, 0.529], [7.274, 2.982, 1.533], [7.346, 8.364, 4.687], [0.039, 0.268, 0.661], [9.979, 5.434, 3.736], [3.612, 8.933, 5.639], [0.236, 8.262, 9.855], [8.867, 6.988, 6.069], [1.093, 4.048, 7.371], [0.025, 9.918, 3.425], [8.579, 1.175, 2.51]], "Si": [[0.823, 6.178, 8.515], [6.442, 0.053, 8.993], [9.458, 9.034, 5.426], [3.724, 1.372, 1.036], [5.664, 3.977, 5.755], [4.712, 3.882, 8.318], [2.411, 3.25, 3.615], [6.491, 1.69, 3.555], [8.155, 3.516, 9.695], [9.065, 3.445, 3.052], [6.158, 7.027, 0.202], [7.042, 6.05, 6.984], [5.086, 8.603, 3.919], [7.887, 6.188, 3.989], [4.001, 7.733, 7.63], [5.568, 5.171, 2.221], [10.217, 6.331, 1.647], [10.24, 1.236, 4.858], [3.216, 6.883, 4.651], [8.958, 7.304, 8.55], [3.542, 0.919, 6.286], [8.844, 9.404, 1.616], [1.9, 0.219, 2.188], [2.87, 7.869, 1.046], [9.413, 2.842, 6.777], [0.719, 0.109, 8.831], [0.189, 5.582, 5.958], [1.455, 3.934, 9.834]]}}, "run_times": ["tight r²SCAN relaxation in our DFT code, 6 runs (98 to 102 atoms): 20 to 55 s each on 16 vCPUs (AMD EPYC, Intel Xeon).", "r²SCAN relaxations in our DFT code at a strain of each sign, 18 runs (98 to 102 atoms): 35 to 211 s each on 16 vCPUs (AMD EPYC, Intel Xeon)."]}